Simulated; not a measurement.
{"series": "Mn in the voids of amorphous equal alloys of Ru", "what_changes": "the other metal", "about": "These values are gathered from the members' own records, and the series may have further members that aren't given here. A pair of members is compared in the methods that have both. The methods disagree on it if two put it in opposite orders, each by more than any stated margin, and it's otherwise too close to tell if one is within that margin. Signs are counted likewise. A percentage is null where the mean size is within the margin. Agreement between methods doesn't show that they're right.", "quantities": [{"quantity": "the mean solution energy of an extra atom that was put into a void, against its element, in eV", "methods_and_checks": ["Plane-wave PAW DFT, on paths that a learned potential proposed, in cells of 100 to 120 atoms that learned potentials quenched. The other methods are single points on them, and PBEsol's and RPBE's are scaled to their own volumes. This missed its check. In 16 scored cases in glasses of metals alone, the main method's mean barrier was on average 48% from the measured activation energy of diffusion (Hahn et al., 1987; Dörner and Mehrer, 1991; Sharma et al., 1994; Faupel et al., 2003; Rigoni et al., 2024), and too low in all, where our mark was 20%. So these single hops' barriers and rates shouldn't be taken for those of long-range diffusion. Changes between guests in one glass were off by a mean of 0.18 eV, or 65% of their measured size, and 8 of the 8 over 0.3 eV had the right sign. Ag's mean barrier in CuZr was 32% over a doubtful measurement that we had set aside beforehand. No solution energy was checked. Sites differ, so in nitrides and carbides a case's mean solution energy has a standard error of about 0.24 eV (34% of its typical size), and its mean barrier one of 0.23 eV (18%). In other hosts those are 0.16 eV (26%) and 0.18 eV (16%)."], "members": [{"member": "amorphous Ru₅₀Ti₅₀"}, {"member": "amorphous Ru₅₀Zr₅₀"}, {"member": "amorphous Ru₅₀Ta₅₀"}]}, {"quantity": "the mean barrier of the lowest single hop that was found from where it came to rest, in eV", "methods_and_checks": ["Plane-wave PAW DFT, on paths that a learned potential proposed, in cells of 100 to 120 atoms that learned potentials quenched. The other methods are single points on them, and PBEsol's and RPBE's are scaled to their own volumes. This missed its check. In 16 scored cases in glasses of metals alone, the main method's mean barrier was on average 48% from the measured activation energy of diffusion (Hahn et al., 1987; Dörner and Mehrer, 1991; Sharma et al., 1994; Faupel et al., 2003; Rigoni et al., 2024), and too low in all, where our mark was 20%. So these single hops' barriers and rates shouldn't be taken for those of long-range diffusion. Changes between guests in one glass were off by a mean of 0.18 eV, or 65% of their measured size, and 8 of the 8 over 0.3 eV had the right sign. Ag's mean barrier in CuZr was 32% over a doubtful measurement that we had set aside beforehand. No solution energy was checked. Sites differ, so in nitrides and carbides a case's mean solution energy has a standard error of about 0.24 eV (34% of its typical size), and its mean barrier one of 0.23 eV (18%). In other hosts those are 0.16 eV (26%) and 0.18 eV (16%)."], "members": [{"member": "amorphous Ru₅₀Ti₅₀"}, {"member": "amorphous Ru₅₀Zr₅₀"}, {"member": "amorphous Ru₅₀Ta₅₀"}]}, {"quantity": "the mean energy at that hop's top, against the guest's element, in eV", "methods_and_checks": ["Plane-wave PAW DFT, on paths that a learned potential proposed, in cells of 100 to 120 atoms that learned potentials quenched. The other methods are single points on them, and PBEsol's and RPBE's are scaled to their own volumes. This missed its check. In 16 scored cases in glasses of metals alone, the main method's mean barrier was on average 48% from the measured activation energy of diffusion (Hahn et al., 1987; Dörner and Mehrer, 1991; Sharma et al., 1994; Faupel et al., 2003; Rigoni et al., 2024), and too low in all, where our mark was 20%. So these single hops' barriers and rates shouldn't be taken for those of long-range diffusion. Changes between guests in one glass were off by a mean of 0.18 eV, or 65% of their measured size, and 8 of the 8 over 0.3 eV had the right sign. Ag's mean barrier in CuZr was 32% over a doubtful measurement that we had set aside beforehand. No solution energy was checked. Sites differ, so in nitrides and carbides a case's mean solution energy has a standard error of about 0.24 eV (34% of its typical size), and its mean barrier one of 0.23 eV (18%). In other hosts those are 0.16 eV (26%) and 0.18 eV (16%)."], "members": [{"member": "amorphous Ru₅₀Ti₅₀"}, {"member": "amorphous Ru₅₀Zr₅₀"}, {"member": "amorphous Ru₅₀Ta₅₀"}]}]}